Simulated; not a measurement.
{"formula": "NbVCo2Si2", "space_group": "Pm", "property": "band gap", "method": {"name": "HSE06, without phonons or spin–orbit coupling, but for the values that name the coupling", "program": "dft", "known_error": "In our tests on eight compounds of Cr, Fe, Co or Ni without moments, HSE06's gap was always wider than the measured one, by 0.5 to 2.3 eV, about as much as it lay above plain r²SCAN's."}, "notes": ["Coordinates of k are in the reciprocal axes of the conventional cell.", "The remaining notes are on the crystal's structure and ground state.", "r²SCAN puts the magnetic metals Cr, Fe and Co too low in energy beside many of their compounds, so one that has been made can seem unstable, most of all where that element is among its competing phases."], "values": {"band_gap_eV": 1.45, "gap_type": "indirect", "valence_top_at": "zone-boundary point k = (0, 0.5, 0)", "conduction_bottom_at": "zone-boundary point k = (0, 0.5, 0.5)", "least_direct_gap_eV": 1.51, "least_direct_gap_at": "zone-boundary point k = (0, 0.5, 0.5)", "band_gap_with_spin_orbit_eV": 1.44}, "structure": {"cell": {"a": 7.775, "b": 3.885, "c": 11.655, "beta": 109.44}, "sites": [["Nb", "1a", 0, 0, 0], ["Nb", "1a", 0.2495, 0, 0.4973], ["Nb", "1a", 0.5023, 0, 0.0011], ["Nb", "1b", 0.124, 0.5, 0.7471], ["V", "1a", 0.7495, 0, 0.4987], ["V", "1b", 0.3763, 0.5, 0.2513], ["V", "1b", 0.6264, 0.5, 0.7485], ["V", "1b", 0.8758, 0.5, 0.2504], ["Co", "1a", 0.0528, 0, 0.6186], ["Co", "1a", 0.3169, 0, 0.1307], ["Co", "1a", 0.5682, 0, 0.6245], ["Co", "1a", 0.8156, 0, 0.1315], ["Co", "1b", 0.1857, 0.5, 0.3686], ["Co", "1b", 0.4434, 0.5, 0.8713], ["Co", "1b", 0.6866, 0.5, 0.3747], ["Co", "1b", 0.9301, 0.5, 0.8716], ["Si", "1a", 0.1255, 0, 0.2493], ["Si", "1a", 0.3822, 0, 0.7476], ["Si", "1a", 0.6277, 0, 0.2549], ["Si", "1a", 0.868, 0, 0.7458], ["Si", "1b", 0.2527, 0.5, 0.0034], ["Si", "1b", 0.5067, 0.5, 0.4992], ["Si", "1b", 0.7517, 0.5, 0.0021], ["Si", "1b", 0.991, 0.5, 0.4936]], "relaxed_in": "r²SCAN", "starting_structure": "a calculated one from the Open Quantum Materials Database"}, "ground_state": {"method": "r²SCAN", "program": "dft", "energy_above_hull_meV_per_atom": 56, "band_gap_eV": 0.82, "magnetic_order": "none"}, "notes_on_the_results": {"notes": ["At their nearest, the two edges' k-points lie 0.29 Å⁻¹ apart.", "The gap with spin–orbit coupling is HSE06's, less the 0.01 eV that the coupling takes from the gap in r²SCAN on this structure."]}, "run_times": {"this_property": ["HSE06 single point with band energies (24 atoms, 48 k-points, bands at 6 k-points): 2.8 min on 16 vCPUs (Intel Xeon).", "r²SCAN+SOC single point with band energies (24 atoms, 48 k-points, with a search for the band edges over many further k-points): 7.3 min on 16 vCPUs (Intel Xeon).", "Together these used 2.7 vCPU-hours.", "Of these, the runs added for a study of the band edges with spin–orbit coupling (methods run: r²SCAN+SOC) used 1.9 vCPU-hours.", "A calculation may also rest on runs that weren't added for it."]}}